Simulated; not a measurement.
{"formula": "Zr2TiPd4Sb4", "space_group": "I-42m", "property": "infrared spectrum", "method": {"name": "r²SCAN, from the harmonic vibrations at Γ and the Born charges", "program": "dft", "known_error": "In our tests of r²SCAN on 200 measured infrared and Raman lines of 41 crystals, half of the frequencies were within 1.6% and nine in ten within 7%, soft ones worst, but no intensity was compared with a measurement."}, "notes": ["By symmetry, the optical modes are 3A1 + 2B1, seen in Raman spectra alone; 5B2 + 9E, seen in both Raman and infrared spectra; and 2A2, seen in neither.", "Only a few kinds of bond are examined in naming a mode's motion, so it may also stretch others.", "The lines are at their harmonic, transverse frequencies. Stability away from Γ wasn't calculated. Intensities are areas, averaged over directions and for a mole of the formula as it's written. A relative one has the largest as 100, and is null where symmetry forbids the line. Brackets give the direction of the field that is absorbed. Only the main shares of the kinetic energy are given.", "The values leave out spin–orbit coupling."], "caution": "The crystal's structure or ground state is in some doubt; see the notes after the results.", "values": {"infrared_active_lines": 14, "strongest_line_cm-1": 212, "its_intensity_km_per_mol": 724, "total_intensity_km_per_mol": 1937, "highest_polar_longitudinal_frequency_cm-1": 238, "lines": [{"frequency_cm-1": 95, "symmetry": "E (⊥ c)", "relative_intensity": 0, "raman_active": true, "kinetic_energy": "Sb 59%, Pd 35%"}, {"frequency_cm-1": 95, "symmetry": "A1", "relative_intensity": null, "raman_active": true, "kinetic_energy": "Sb 70%, Pd 30%"}, {"frequency_cm-1": 103, "symmetry": "E (⊥ c)", "relative_intensity": 0, "raman_active": true, "kinetic_energy": "Pd 57%, Sb 40%"}, {"frequency_cm-1": 116, "symmetry": "B2 (∥ c)", "relative_intensity": 0, "raman_active": true, "kinetic_energy": "Sb 68%, Pd 17%, Zr 15%"}, {"frequency_cm-1": 118, "symmetry": "A2", "relative_intensity": null, "raman_active": false, "kinetic_energy": "Pd 51%, Sb 49%"}, {"frequency_cm-1": 122, "symmetry": "E (⊥ c)", "relative_intensity": 0, "raman_active": true, "kinetic_energy": "Sb 70%, Zr 22%"}, {"frequency_cm-1": 141, "symmetry": "B1", "relative_intensity": null, "raman_active": true, "kinetic_energy": "Pd 75%, Zr 25%"}, {"frequency_cm-1": 146, "symmetry": "E (⊥ c)", "relative_intensity": 0, "raman_active": true, "kinetic_energy": "Sb 47%, Pd 25%, Zr 20%", "motion": "stretches Pd–Sb"}, {"frequency_cm-1": 147, "symmetry": "B2 (∥ c)", "relative_intensity": 6, "raman_active": true, "kinetic_energy": "Pd 76%"}, {"frequency_cm-1": 149, "symmetry": "E (⊥ c)", "relative_intensity": 3, "raman_active": true, "kinetic_energy": "Pd 33%, Zr 31%, Sb 31%", "motion": "stretches Pd–Sb"}, {"frequency_cm-1": 158, "symmetry": "A1", "relative_intensity": null, "raman_active": true, "kinetic_energy": "Pd 96%", "motion": "stretches Pd–Sb"}, {"frequency_cm-1": 175, "symmetry": "A1", "relative_intensity": null, "raman_active": true, "kinetic_energy": "Pd 74%, Sb 26%", "motion": "stretches Pd–Sb"}, {"frequency_cm-1": 181, "symmetry": "E (⊥ c)", "relative_intensity": 27, "raman_active": true, "kinetic_energy": "Sb 55%, Pd 40%", "motion": "stretches Pd–Sb"}, {"frequency_cm-1": 181, "symmetry": "B2 (∥ c)", "relative_intensity": 12, "raman_active": true, "kinetic_energy": "Sb 49%, Pd 44%", "motion": "stretches Pd–Sb"}, {"frequency_cm-1": 198, "symmetry": "B1", "relative_intensity": null, "raman_active": true, "kinetic_energy": "Zr 75%, Pd 25%"}, {"frequency_cm-1": 199, "symmetry": "A2", "relative_intensity": null, "raman_active": false, "kinetic_energy": "Sb 51%, Pd 49%", "motion": "stretches Pd–Sb"}, {"frequency_cm-1": 208, "symmetry": "B2 (∥ c)", "relative_intensity": 49, "raman_active": true, "kinetic_energy": "Zr 58%, Sb 21%, Pd 17%"}, {"frequency_cm-1": 212, "symmetry": "E (⊥ c)", "relative_intensity": 100, "raman_active": true, "kinetic_energy": "Zr 47%, Pd 35%"}, {"frequency_cm-1": 222, "symmetry": "E (⊥ c)", "relative_intensity": 3, "raman_active": true, "kinetic_energy": "Zr 48%, Sb 31%, Pd 21%"}, {"frequency_cm-1": 230, "symmetry": "B2 (∥ c)", "relative_intensity": 16, "raman_active": true, "kinetic_energy": "Ti 80%"}, {"frequency_cm-1": 231, "symmetry": "E (⊥ c)", "relative_intensity": 51, "raman_active": true, "kinetic_energy": "Ti 72%"}]}, "structure": {"cell": {"a": 6.287, "c": 12.426}, "sites": [["Zr", "4d", 0, 0.5, 0.25], ["Ti", "2a", 0, 0, 0], ["Pd", "8i", 0.2336, 0.2336, 0.1255], ["Sb", "4c", 0, 0.5, 0], ["Sb", "4e", 0, 0, 0.2634]], "relaxed_in": "r²SCAN", "starting_structure": "a calculated one from the Open Quantum Materials Database"}, "ground_state": {"method": "r²SCAN", "program": "dft", "energy_above_hull_meV_per_atom": 6, "magnetic_order": "none"}, "notes_on_the_results": {"notes": ["The Born charges, as means over directions and each element's atoms, are 2.67 for Zr, 2.74 for Ti, −2.87 for Pd and 0.85 for Sb. A line's dipole needn't follow from the mean Born charges, since their principal values run from 2.08 to 3.06 for Ti and from 0.46 to 1.27 for Sb.", "The remaining notes are on the crystal's structure and ground state.", "Without spin–orbit coupling, a narrow gap in r²SCAN of a compound of Sb, Te, Hg or Tl can be too wide as well as too narrow."]}, "run_times": {"this_property": ["r²SCAN DFPT Γ-point phonons, permittivity and Born charges with their ground state (11 atoms, 5×5×5 k-mesh, further k-points of its own for the field's response): 79 s on 16 vCPUs (AMD EPYC)."]}}